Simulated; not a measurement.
{"formula": "W5MoCr4", "space_group": "P4/mmm", "property": "optical response and colour of a metal", "method": {"name": "r²SCAN", "program": "dft", "known_error": "In our tests on 21 metals, its reflectance near 633 nm missed the measured one by 4 percentage points in the median, but by 19 to 28 in copper, TiN and AuAl₂, and in an earlier test by 38 in VN."}, "notes": ["The spectrum is that of independent particles, without local fields or spin–orbit coupling. The free electrons' damping isn't calculated, but taken as 0.1 eV. The transitions between bands are smeared by 0.1 eV, and their lifetimes, which would smooth peaks and dips, are left out.", "A reflectance is a flat surface's at normal incidence, and the colour is that of its mirror reflection in daylight. They and ε are means over polarisations. The film is free-standing and has that mean ε, and the sunlight is AM1.5G. The sphere is far smaller than the wavelength, and a value for a range is a mean over photon energy.", "These are the figures of the magnetic order that is given, and can change much with that order. The plasma energy and colour can be far off if the moments are false.", "The lowest plasmon is taken as the first energy at which ε₁ rises through zero with an ε₂ under 2, or under 5 if that zero is sharp.", "The remaining notes are on the crystal's structure and ground state.", "r²SCAN puts the magnetic metals Cr, Fe and Co too low in energy beside many of their compounds, so one that has been made can seem unstable, most of all where that element is among its competing phases."], "caution": "The crystal's structure or ground state is in some doubt; see the notes after the results.", "values": {"unscreened_plasma_energy_of_free_electrons_eV": 4.93, "least_unscreened_plasma_energy_over_polarisations_eV": 4.25, "polarisation_of_plasmon_and_onset": "across c", "lowest_plasmon_eV": null, "interband_onset_eV": null, "reflectance_percent": {"450 nm": 59, "550 nm": 57, "633 nm": 56, "650 nm": 57}, "permittivity_at_633_nm": {"ε1": 5.1, "ε2": 28}, "interband_ε2": {"0.5 eV": 42, "0.75 eV": 60, "1 eV": 78, "1.25 eV": 50, "1.5 eV": 34, "2 eV": 28, "3 eV": 25, "5 eV": 23}, "colour_CIELAB": {"L*": 80, "a*": -1, "b*": -1, "C*": 1}, "sunlight_absorbed_by_an_opaque_piece_percent": 37, "daylight_through_a_10_nm_film_percent": 14, "width_of_hyperbolic_range_eV": 0.0, "absorption_of_a_small_sphere_in_water_um2_per_um3": {"400 to 700 nm": 8.9, "700 to 1350 nm": 3.5}, "mean_interband_ε2_from_800_to_2500_nm": 56}, "structure": {"cell": {"a": 3.043, "c": 15.219}, "sites": [["W", "1a", 0, 0, 0], ["W", "2g", 0, 0, 0.1964], ["W", "2g", 0, 0, 0.3933], ["Mo", "1d", 0.5, 0.5, 0.5], ["Cr", "2h", 0.5, 0.5, 0.0983], ["Cr", "2h", 0.5, 0.5, 0.2952]], "relaxed_in": "r²SCAN", "starting_structure": "a calculated one from the Alexandria database"}, "ground_state": {"method": "r²SCAN", "program": "dft", "energy_above_hull_meV_per_atom": 138, "magnetic_order": "ferromagnetic", "kind_of_order_is_decided_in_this_method": false}, "notes_on_the_results": {"notes": ["The free electrons' plasma energy is 4.93 eV (5.2 across c and 4.2 along c). The plasmon is given for light polarised across c, where the crystal conducts best. That polarisation's ε₁ first rises through zero at 0.60 eV, but with an ε₂ of 60 that is too damped to count as a plasmon. That polarisation has no plasmon up to 24 eV.", "Up to 8 eV, the mean ε₂ of the transitions between bands has a local peak of 79 at 1.0 eV. For light polarised across c, the ε₂ of the transitions between bands is already over 1 at 0.3 eV, the lowest energy that is looked at, so no onset is given.", "The absorption of a small sphere of it in water has no strong, clear peak between 0.5 and 5 eV, but rises to 23 μm² per μm³ by 5 eV. The sphere's plasmon needs ε₁ near −3.5 and a small ε₂.", "From 2.79 eV to 2.87 eV, ε₁ is negative for one polarisation and positive for another. But to count as hyperbolic it has to be larger in size than ε₂ in both, and no such range is 0.05 eV wide. Within that stretch it comes nearest at 2.84 eV, where ε is −0.10 + 26i across c and 0.65 + 26i along c.", "The remaining notes are on the crystal's structure and ground state.", "The magnetic order is undecided, since the lowest states are too close to rank with confidence. DFT often gives a metal weak moments that the real one lacks, so this one's may not be real.", "Spin–orbit coupling takes the ground state's largest spin moment from 0.25 to 0.09 μB."]}, "run_times": {"this_property": ["r²SCAN single point with independent-particle optics (10 atoms, 676 k-points, 338-point k-mesh for the optics, 167 bands, k·p interpolation between the k-points, spin-polarised): 1.9 min on 16 vCPUs (AMD EPYC)."]}}